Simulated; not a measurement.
{"formula": "VPt3", "space_group": "I4/mmm", "property": "relaxed structure and ground state", "method": {"name": "r²SCAN+D4", "program": "dft", "in_general": "The crystal is relaxed with density functional theory in a plane-wave PAW code, using r²SCAN+D4, with spin. That is r²SCAN, a meta-GGA functional, with the D4 correction for dispersion forces. DFT starts from a learned potential's guess (PET-MAD or PET-OMat) where that lies near the starting structure, and from the starting structure too where the guess goes far. A few collinear magnetic orders are tried wherever a moment survives, and the relaxation keeps the starting symmetry unless such an order lowers it. All this is at 0 K, for perfectly ordered crystals, without zero-point energy, spin–orbit coupling or a Hubbard U. D4 adds an attraction between pairs of atoms, whose strength goes by their elements, their numbers of neighbours and their estimated charges, and a term for triples. For many elements the pairs' strength can change abruptly with the number of neighbours, which put steps of up to 40 meV per atom in the energies of their measured crystals as we scaled the cells. Such steps turned up with Be, Na, Mg, K, Ca, Cr, Mn, Fe, Co, Ni, Rb, Sr, Tc, Ru, Pd, In, Sn, Cs, Ba, Eu, Re, Os, Tl and Pb, though seldom with some of them. Smaller ones, of up to about 7 meV per atom, also turned up with some of the other elements, most often Mo and W.", "caveats": ["In our tests, without D4, r²SCAN made most magnetic metals' net moments too large, a few by over half. A weak moment can be several times too large, and even a large one may not be real."]}, "notes": ["In our tests, without D4, r²SCAN made most magnetic metals' net moments too large, a few by over half. A weak moment can be several times too large, and even a large one may not be real."], "structure": {"cell": {"a": 3.851, "c": 7.888}, "sites": [["V", "2a", 0, 0, 0], ["Pt", "2b", 0, 0, 0.5], ["Pt", "4d", 0, 0.5, 0.25]], "relaxed_in": "r²SCAN+D4", "starting_structure": "a measured one from the Crystallography Open Database", "before_relaxation": {"space_group": "I4/mmm", "cell": {"a": 3.861, "c": 7.824}, "sites": [["V", "2a", 0, 0, 0], ["Pt", "2b", 0, 0, 0.5], ["Pt", "4d", 0, 0.5, 0.25]]}}, "values": {"volume_Å3_per_atom": 14.63, "density_g_per_cm3": 18.06, "formation_energy_eV_per_atom": -0.521, "band_gap_eV": 0.0, "magnetic_order": "antiferromagnetic", "net_spin_moment_μB_per_formula_unit": 0.0, "largest_atomic_spin_moment_μB": 1.34}, "measured": ["Measured at an unlisted temperature: a = 3.861 Å and c = 7.824 Å (Dwight et al., Acta Crystallographica 14, 75, 1961; COD 2311011). The relaxed volume is 0.3% larger."], "notes_on_the_results": {"notes": ["Relaxed VPt₃: space group I4/mmm, 4 atoms in the primitive cell, 14.63 Å³ per atom, 18.06 g/cm³", "Neighbours: V has 12 Pt (4 at 2.72 and 8 at 2.76 Å) [cuboctahedron]. Pt1 has 4 V at 2.72 Å and 8 Pt at 2.76 Å [cuboctahedron]. Pt2 has 8 Pt (4 at 2.72 and 4 at 2.76 Å) and 4 V at 2.76 Å [cuboctahedron]. The shortest V–V distance is 3.85 Å.", "Formation energy: −0.521 eV per atom, from bcc V (space group Im-3m) and fcc Pt (space group Fm-3m).", "Magnetism: antiferromagnetic, with no net moment. Spins are opposed in all of the V–V pairs at 3.85 Å and in half at 4.79 Å. The spins form alternating (110) layers, 2.7 Å apart. The moments within atomic spheres, whose radii are about 0.4 of each atom's shortest bond and so grow with it, are V ±1.34, Pt1 ±0.09 μB.", "This is the lowest state found from five collinear starts. On the structure relaxed from parallel spins, rougher runs with fewer k-points give the states these energies in meV per V, by the share of V–V pairs that are opposed: this order (all at 3.85 Å and half at 4.79 Å), −19.1; none at 3.85 Å and all at 4.79 Å, −4.1; parallel, 0; half at 3.85 Å and half at 4.79 Å, +66. With each relaxed and with the full k-points, this state lies 20 meV per V below parallel spins. The list leaves out the state without moments, which lies at +97.", "Band gap (r²SCAN+D4): none, so it is a metal. The density of states at the Fermi level, averaged over about 0.1 eV, is 0.72 per eV per atom."]}, "run_times": {"this_calculation": ["The learned potential PET-OMat, first guess at the structure, which DFT may not use (4 atoms): 9 s on 4 vCPUs (Intel Xeon).", "r²SCAN+D4 single point, 6 runs: from 4 s (4 atoms, 147 k-points, spin-polarised) to 18 s (8 atoms, 300 k-points, spin-polarised, light settings) on 4 vCPUs, summing to 64 s.", "r²SCAN+D4 single point (8 atoms, 1,728 k-points, spin-polarised): 19 s on 16 vCPUs (AMD EPYC).", "r²SCAN+D4 relaxation (4 atoms, 600 k-points, spin-polarised, 5 steps): 10 s on 4 vCPUs (AMD EPYC).", "r²SCAN+D4 relaxation, 2 runs (spin-polarised, 4 steps): 29 s (8 atoms, 1,728 k-points) and 31 s (4 atoms, 3,456 k-points) on 16 vCPUs.", "r²SCAN+D4 relaxation, 2 runs (8 atoms, spin-polarised): 44 s (375 k-points, 5 steps) and 68 s (810 k-points, 4 steps) on 16 vCPUs (AMD EPYC).", "r²SCAN+D4 single point (8 atoms, 810 k-points, spin-polarised): 65 s on 16 vCPUs (Intel Xeon).", "r²SCAN+D4 single point with band energies (8 atoms, 1,728 k-points, bands at 296 k-points, spin-polarised): 2.9 min on 16 vCPUs (Intel Xeon).", "Together these used 2.0 vCPU-hours."]}}